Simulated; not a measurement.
{"material": "amorphous Sb₂₇Se₇₃", "family": "selector and phase-change alloys", "design": {"base": "Se", "second": "Sb", "second_percent": 27, "third": null, "third_percent": 0, "fourth": null, "fourth_percent": 0}, "nominal_atomic_percent": {"Sb": 27.0, "Se": 73.0}, "method": "One cell of this glass. A learned potential (a NEP) made a melt of about 100 atoms at 1400 K. The DFT code then cooled it on r²SCAN+rVV10's own forces, from 1200 to 300 K at 14 K/ps under 0.3 GPa, at Γ, with large-core PAW datasets, a cutoff of 300 eV, a smearing of 0.15 eV, steps of 10 fs and a loose convergence of the electrons. It then relaxed the atoms and the volume at 0 K, with its usual datasets. One cell's values scatter about the glass's. The load was chosen to bring six trial glasses near their measured densities when a learned potential cooled them. So fast a quench leaves more disorder than a real glass has, and the composition may really crystallise or unmix. The DFT code calculated the cells in r²SCAN+rVV10 at Γ, without spin. A cell counts as relaxed if no force is over 0.15 eV/Å. A learned potential proposes how the ions follow a strain or a field, and directions in which it slides are pinned. That can leave one cell's modulus a fifth too high. The moduli are Voigt's averages, an upper bound. Neighbours are counted within 0.4 Å of the sum of their covalent radii but not across four-membered rings, and their means are over the atoms. The mean bond length averages each kind of bond's median. The formation energy is from the elements' crystals, in the same build and at the same cutoff but on their own k-meshes, with no correction. The electrons' responses are plain r²SCAN's. ε∞ and the Born charges are by perturbation theory, on a shifted 2×2×2 mesh. The spectrum is the DFT code's, of independent electrons on a 2×2×2 mesh, with the empty bands raised by HSE06's shift. Tauc's line is fitted where α is 100,000 to 400,000 per cm. The index is at 1550 nm, from that spectrum alone. The index leaves out the defects' absorption, below the Tauc gap or under 0.25 eV in r²SCAN. From that cut up to the foot of the range of Tauc's fit, or to 0.2 eV above the cut if that is higher, ε₂ is capped by a curve of Tauc's form, (1 − cut/E)², which is scaled to meet the spectrum there, so that ε₂ falls to zero with no step. That shape is a choice. The cut, and the share of ε₂ that the cap keeps, are the whole glass's. A nearly gapless cell's index can be a fifth from the others'. In plain r²SCAN this cell's gap is 1.07 eV at Γ, but 0.98 eV on the spectrum's mesh, so a gap at Γ overstates its band gap.", "check_against_measurements": "None of these values has been checked against measurements.", "atoms_in_the_cell": {"Sb": 26, "Se": 71}, "density_g_per_cm3": 4.876, "youngs_modulus_gpa": null, "mean_coordination": 2.309, "mean_bond_length_angstrom": 2.555, "formation_energy_ev_per_atom": -0.082, "static_dielectric_constant": 18.222, "refractive_index": 3.048, "tauc_gap_ev": 1.393, "bulk_modulus_gpa": null, "shear_modulus_gpa": null, "electronic_dielectric_constant": 9.399, "hse06_gap_between_levels_at_gamma_ev": 1.515, "failures": [], "structure_relaxed_by_dft": {"cubic_cell_side_angstrom": 14.402, "positions_angstrom": {"Sb": [[14.196, 12.38, 13.065], [13.135, 6.251, 3.973], [6.232, 0.281, 8.319], [6.014, 11.236, 6.286], [1.224, 3.065, 11.67], [12.05, 13.949, 1.822], [2.502, 10.799, 0.694], [7.586, 4.87, 13.676], [2.603, 12.474, 3.976], [8.316, 3.574, 6.649], [9.857, 0.523, 9.534], [5.345, 4.141, 2.355], [1.675, 5.581, 0.497], [3.524, 7.93, 5.353], [10.198, 7.002, 7.38], [13.077, 2.343, 13.766], [10.013, 2.737, 1.33], [9.45, 7.056, 1.85], [4.025, 0.788, 0.788], [4.272, 3.598, 6.194], [13.738, 6.9, 8.113], [10.673, 13.658, 5.455], [6.285, 7.154, 8.038], [8.776, 10.544, 3.761], [4.863, 12.136, 12.715], [12.168, 10.121, 10.286]], "Se": [[3.226, 1.445, 9.204], [12.343, 8.963, 12.606], [5.97, 7.582, 10.575], [12.198, 12.484, 11.479], [7.045, 9.926, 0.853], [3.285, 7.042, 13.363], [9.963, 11.969, 13.953], [10.349, 2.4, 7.767], [1.722, 12.839, 11.251], [2.38, 5.534, 6.775], [4.557, 1.406, 3.178], [10.084, 5.515, 14.2], [12.204, 8.293, 6.438], [13.278, 4.03, 6.942], [2.679, 6.058, 11.303], [3.91, 1.131, 11.411], [8.539, 9.212, 7.627], [3.156, 10.959, 11.167], [11.441, 11.417, 1.286], [0.999, 8.652, 5.601], [9.662, 0.284, 2.438], [4.311, 10.369, 4.438], [4.211, 12.448, 1.827], [13.495, 0.373, 8.131], [1.399, 0.821, 0.895], [0.667, 10.941, 5.842], [3.004, 5.259, 2.745], [5.165, 3.026, 12.247], [1.27, 2.859, 9.056], [4.532, 13.22, 6.998], [1.054, 13.867, 7.206], [7.802, 1.586, 10.838], [0.781, 4.119, 5.609], [13.444, 4.392, 12.137], [11.921, 13.077, 7.748], [0.814, 7.781, 1.706], [7.292, 12.559, 4.438], [8.882, 9.181, 12.207], [6.638, 1.674, 6.09], [13.447, 2.444, 3.198], [6.462, 6.372, 1.019], [4.167, 8.603, 7.809], [13.292, 4.507, 1.969], [11.534, 6.728, 9.59], [0.507, 6.967, 11.018], [9.16, 5.179, 3.591], [11.178, 4.814, 5.027], [3.048, 8.557, 1.914], [0.729, 11.466, 2.527], [1.293, 1.771, 3.097], [6.691, 12.38, 10.918], [8.416, 13.297, 8.064], [8.164, 7.141, 11.318], [7.31, 4.097, 9.034], [5.024, 4.606, 8.594], [0.111, 9.774, 13.014], [3.887, 3.412, 14.192], [9.514, 10.39, 10.299], [14.081, 0.92, 11.837], [10.623, 1.791, 13.338], [10.784, 11.074, 5.243], [12.985, 13.811, 4.235], [7.556, 2.573, 0.613], [11.844, 7.905, 2.481], [7.848, 8.614, 5.362], [1.229, 11.715, 8.106], [5.893, 5.125, 4.936], [7.922, 14.007, 12.141], [5.302, 9.728, 13.612], [0.647, 8.809, 9.536], [7.87, 12.114, 0.704]]}}, "notes_on_the_results": {"why_null": "Values of youngs_modulus_gpa, bulk_modulus_gpa and shear_modulus_gpa that aren't known to be sound are left out."}, "run_times": ["melt and quench on a learned NEP in LAMMPS, and an anneal on PET-MAD-S 1.6, of which only 4 hot melts are used here, 6 runs (97 to 103 atoms): 683 to 880 s each on 4 vCPUs (Intel Xeon).", "r²SCAN+rVV10 dynamics in the DFT code, for one of a quench's four stages, 16 runs (97 to 103 atoms): 2,332 to 11,401 s each on 16 vCPUs (AMD EPYC, Intel Xeon).", "r²SCAN+rVV10 relaxation, 4 runs (97 to 103 atoms): 112 to 478 s each on 8 vCPUs (AMD EPYC, Intel Xeon).", "r²SCAN+rVV10 elastic constants in the DFT code, with the ions' moves proposed by the learned potential PET-MAD-S 1.6, 4 runs (97 to 103 atoms): 311 to 478 s each on 16 vCPUs (Intel Xeon).", "r²SCAN optical spectrum and HSE06 levels in the DFT code, 4 runs (97 to 103 atoms): 157 to 425 s each on 16 vCPUs (AMD EPYC, Intel Xeon).", "r²SCAN response to a field in the DFT code, 4 runs (97 to 103 atoms): 343 to 728 s each on 16 vCPUs (AMD EPYC, Intel Xeon).", "r²SCAN+rVV10 force constants in the DFT code, along moves proposed by the learned potential PET-MAD-S 1.6, 4 runs (97 to 103 atoms): 193 to 362 s each on 16 vCPUs (AMD EPYC, Intel Xeon)."]}